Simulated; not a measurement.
{"formula": "SrInSnBi", "space_group": "Pmmm", "property": "Bader charges", "method": {"name": "r²SCAN+rVV10, with Bader's analysis of the density", "program": "our DFT code", "known_error": "In our tests on over 100 crystals, our DFT code's and VASP's mean charges of an element differed by 0.01 e in the median, and by about 0.3 e at most, in perchlorates, where our DFT code's match a calculation with all the electrons."}, "notes": ["A Bader charge is not an oxidation state: in a salt it's usually smaller, and in an alloy it also counts how the atoms share the space.", "Our own script averages the atoms' charges, and gives any maximum of the density on a bond between two like atoms of a non-metal or metalloid to those atoms.", "Electrons between the atoms, as in an electride, count as an atom's unless the density has a maximum there.", "The values leave out spin–orbit coupling."], "structure": {"cell": {"a": 4.821, "b": 4.889, "c": 4.976}, "sites": [["Sr", "1a", 0, 0, 0], ["In", "1d", 0.5, 0, 0.5], ["Sn", "1g", 0, 0.5, 0.5], ["Bi", "1f", 0.5, 0.5, 0]], "relaxed_in": "r²SCAN+rVV10", "starting_structure": "a calculated one from the Alexandria database"}, "values": {"mean_charges_e": {"Sr": 1.3, "In": -0.15, "Sn": -0.44, "Bi": -0.71}, "mean_basin_volumes_Å3": {"Sr": 19.3, "In": 29.0, "Sn": 32.7, "Bi": 36.2}}, "ground_state": {"method": "r²SCAN+rVV10", "program": "our DFT code", "energy_above_hull_meV_per_atom": 79, "magnetic_order": "none"}, "run_times": {"this_property": ["Our DFT code, r²SCAN+rVV10 single point with Bader charges (4 atoms, 1,800 k-points): 12 s on 16 vCPUs (AMD EPYC)."]}}